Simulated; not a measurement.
{"formula": "Ni4AuGa", "space_group": "C2/m", "property": "magnetic ground state among collinear orders", "method": {"name": "r²SCAN", "program": "dft", "known_error": "On metals of V to Ni other than oxides and halides in our tests, it told rightly whether a magnet has a net moment or is an antiferromagnet in 82 of 96, made strong magnets' net moments 14% too large on average, and gave moments to 13 of 22 that have no magnetic order. Its competing phases and elements may have used any of our builds. Put on one zero, their energies agreed within 0.13 meV per atom in nine of ten, but about one magnetic run in fifty ended in another state."}, "notes": ["The moments are spins alone, and a site's is that within a sphere whose radius is about 0.4 of its atom's shortest bond.", "A label such as Ni1 counts that element's sites, in the structure's order.", "The values with spin–orbit coupling rest on a further run, with no atom moved and the spins started along c. All the others leave it out.", "Moments that are too large can reverse the polarisation's sign, as they do in iron.", "In our tests r²SCAN made most magnetic metals' net moments too large, a few by over half. A weak moment can be several times too large, and even a large one may not be real."], "caution": "Some of these results are doubtful; see the notes after them.", "values": {"magnetic_order": "ferromagnetic", "kind_of_order_is_decided_in_this_method": true, "net_moment_μB_per_formula_unit": 1.51, "magnetisation_T": 0.24, "site_moments_μB": {"Ni1": 0.39, "Ni2": 0.44, "Au": 0.04}, "spin_polarisation_at_fermi_level_percent": -63, "with_spin_orbit": {"sizes_of_spin_moments_μB": {"Ni": 0.37}, "net_spin_moment_μB_per_formula_unit": 1.36}, "without_it_on_the_same_k_points": {"sizes_of_spin_moments_μB": {"Ni": 0.38}, "net_spin_moment_μB_per_formula_unit": 1.38}, "list_of_orders": [{"order": "parallel spins", "energy_meV_per_magnetic_atom": 0}, {"order": "spins opposed in none of the Ni1–Ni1 pairs at 2.48 Å, none of the Ni1–Ni2 pairs at 2.61 Å and all of the Ni2–Ni2 pairs at 2.66 Å (0.3 μB on Ni)", "energy_meV_per_magnetic_atom": 8.2}, {"order": "spins opposed in none of the Ni1–Ni1 pairs at 2.48 Å, all of the Ni1–Ni2 pairs at 2.61 Å and none of the Ni2–Ni2 pairs at 2.66 Å", "energy_meV_per_magnetic_atom": 8.5}]}, "structure": {"cell": {"a": 8.112, "b": 3.59, "c": 5.261, "beta": 108.51}, "sites": [["Ni", "4i", 0.3256, 0, 0.6554], ["Ni", "4i", 0.3352, 0, 0.1805], ["Au", "2a", 0, 0, 0], ["Ga", "2c", 0, 0, 0.5]], "relaxed_in": "r²SCAN", "starting_structure": "a calculated one from the Alexandria database"}, "ground_state": {"method": "r²SCAN", "program": "dft", "energy_above_hull_meV_per_atom": 105}, "notes_on_the_results": {"notes": ["By their coarse meshes of k-points, the list's energies can be several meV off.", "The polarisation is averaged over about 0.1 eV, and is negative since it favours the minority spin.", "DFT often gives a metal weak moments that the real one lacks, so this one's may not be real.", "This is the lowest state found from 26 collinear starts. The list's distances and energies, per Ni, are from rougher runs with fewer k-points, on the structure relaxed from parallel spins. With the two compared states relaxed and with the full k-points, the best other state of short period (spins opposed in none of the Ni1–Ni1 pairs at 2.48 Å, all of Ni1–Ni2 at 2.61 Å and none of Ni2–Ni2 at 2.66 Å) lies 7.0 meV per Ni higher. An order that turns over less often, as with two layers up and two down, or unevenly, as with one spin in four, lies closer to parallel spins, at +6.2 meV per Ni with the full k-points, but isn't counted as the best other state. The list leaves out further states, from +9.2 up."]}}